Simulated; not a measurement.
{"formula": "AgGe2AsSe6", "space_group": "C2/c", "property": "electric field gradients and quadrupole couplings", "method": {"name": "r²SCAN+rVV10", "program": "dft", "known_error": "In our tests on 74 crystals, 83 quadrupole couplings of various elements lay typically 10% from the measured ones, and within 25% four times in five, though small ones can be far off."}, "notes": ["The gradients are for atoms at rest. Vzz is the tensor's principal value of largest size. A coupling is the size of eQVzz/h, for the isotope's tabulated quadrupole moment Q (Stone, IAEA, INDC(NDS)-0833, 2021). A site's number counts its element's sites in the structure's order.", "The remaining notes are on the crystal's structure and ground state.", "r²SCAN+rVV10 puts Cu's and Ag's filled d levels too high, so such a compound's gap is typically 0.6 to 1.1 eV too narrow, and can close."], "structure": {"cell": {"a": 13.282, "b": 11.132, "c": 7.189, "beta": 109.14}, "sites": [["Ag", "4e", 0, 0.2209, 0.25], ["Ge", "8f", 0.2155, 0.4075, 0.1955], ["As", "4e", 0, 0.7659, 0.25], ["Se", "8f", 0.0993, 0.0924, 0.6168], ["Se", "8f", 0.1344, 0.4442, 0.448], ["Se", "8f", 0.1524, 0.2099, 0.1102]], "relaxed_in": "r²SCAN+rVV10", "starting_structure": "a calculated one from the Alexandria database"}, "values": {"sites": {"Ag": {"Vzz_1e21_V_per_m2": -14.1, "asymmetry": 0.71}, "Ge": {"Vzz_1e21_V_per_m2": 4.21, "asymmetry": 0.25, "isotope": "73Ge", "quadrupole_coupling_size_MHz": 20.0, "highest_NQR_line_MHz": 3.31}, "As": {"Vzz_1e21_V_per_m2": -9.86, "asymmetry": 0.2, "Vzz_axis": "along b", "isotope": "75As", "quadrupole_coupling_size_MHz": 74.2, "highest_NQR_line_MHz": 37.3}, "Se1": {"Vzz_1e21_V_per_m2": -41.1, "asymmetry": 0.58}, "Se2": {"Vzz_1e21_V_per_m2": -42.8, "asymmetry": 0.54}, "Se3": {"Vzz_1e21_V_per_m2": 25.2, "asymmetry": 0.38}}}, "ground_state": {"method": "r²SCAN+rVV10", "program": "dft", "energy_above_hull_meV_per_atom": 71, "magnetic_order": "none"}, "notes_on_the_results": {"notes": ["By Löwdin's projections, As's p orbital along the axis of Vzz holds 1.02 electrons, and the two across it 0.87 each on average. These counts move charge from anions to cations, so they compare only between sites with like neighbours, and to about 0.03 electron. In our tests an imbalance of under 0.2 electron followed the gradient poorly."]}, "run_times": {"this_property": ["r²SCAN+rVV10 single point with electric field gradients (20 atoms, 90 k-points): 21 s on 16 vCPUs (Intel Xeon).", "r²SCAN+rVV10 single point (20 atoms, 90 k-points): 38 s on 16 vCPUs (Intel Xeon).", "Together these used 16 vCPU-minutes."]}}